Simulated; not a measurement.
{"series": "CoCp(CO)2* → Co(cyclo[CCHCHCHCH])(CO)2* + H* (Cp is cyclopentadienyl, C5H5), on the clean faces of conductors", "what_changes": "the face", "about": "These values are gathered from the members' own records, and the series may have further members that aren't given here. A pair of members is compared in the methods that have both. The methods disagree on it if two put it in opposite orders, each by more than any stated margin, and it's otherwise too close to tell if one is within that margin. Signs are counted likewise. A percentage is null where the mean size is within the margin. Agreement between methods doesn't show that they're right.", "quantities": [{"quantity": "the reaction's energy, in eV", "methods_and_checks": ["Plane-wave PAW DFT. rev-vdW-DF2 made the structures and vibrations, from starts that learned potentials proposed, and r²SCAN+rVV10, optB88-vdW and RPBE are single points on those structures. optB88-vdW is close kin to rev-vdW-DF2, so their agreement shows little, and RPBE has no dispersion, so it binds large fragments too weakly. A star marks what is adsorbed. Each fragment is alone in its cell on a clean face, where a film that grows is crowded and rough. Energies are electronic, with no zero-point energy unless they say so. Against 9 binding energies of H, O and small molecules on Ru, Rh and Ir, derived from measurements, the mean absolute error was 0.33 eV (29% of the mean size) in rev-vdW-DF2, 0.49 (43%) in r²SCAN+rVV10, 0.33 (29%) in optB88-vdW and 0.29 (25%) in RPBE. In rev-vdW-DF2, all of them were too strong. RPBE's error is mostly that of NH₃ and two alkanes, which it binds too weakly or not at all. In rev-vdW-DF2, 7 differences between them of over 0.2 eV (0.61 on average) were 25% off, and 100% had the right sign. So rev-vdW-DF2 missed our pass mark (0.2 eV and 25%, with differences under 50% off and 85% right in sign). Trends between faces are barely tested. No measured case had a halogen, a precursor or a large ligand, or was on Mo or a compound. In all 26 whole reactions that were checked against tabulated enthalpies (of metal halides, carbonyls and RuO₄), all four methods put the way from the gaseous precursor to the film too far uphill, by a mean 1.6 to 1.9 eV a molecule (47% to 57% of the mean size). Their spread doesn't show this error, and how it's shared among the steps is unknown."], "members": [{"member": "Co(0001)", "note": "CoCp(CO)2* changes the cell's moment by -2.1 μB in rev-vdW-DF2, but by +0.0 in r²SCAN+rVV10, so their magnetic states may differ. Co(cyclo[CCHCHCHCH])(CO)2* has a ligand that touches its Co only by another atom than the usual C, which is 2.37 Å away. Co(cyclo[CCHCHCHCH])(CO)2* changes the cell's moment by -2.9 μB in rev-vdW-DF2, but by +1.1 in r²SCAN+rVV10, so their magnetic states may differ. Co(cyclo[CCHCHCHCH])(CO)2* has a ring that lies on the slab, and holds its Co by only one carbon, so it's well on the way to splitting.", "rev-vdW-DF2": -0.09, "r²SCAN+rVV10": -0.01, "optB88-vdW": 0.01, "RPBE": 0.47}, {"member": "CoAl(110)", "note": "CoCp(CO)2* had the program's warning on its electronic state: unconfirmed nonmagnetic state.", "rev-vdW-DF2": -0.42, "r²SCAN+rVV10": -0.61, "optB88-vdW": -0.24, "RPBE": -0.07}, {"member": "CoSi(100)", "note": "Co(cyclo[CCHCHCHCH])(CO)2* has a moment, but r²SCAN+rVV10 would make the whole slab a magnet. So that method ran without spin, and its energy includes rev-vdW-DF2's change with spin, of -0.00 eV.", "rev-vdW-DF2": -0.24, "r²SCAN+rVV10": -0.3, "optB88-vdW": -0.17, "RPBE": -0.13}, {"member": "CoSi₂(110)", "rev-vdW-DF2": -0.49, "r²SCAN+rVV10": -0.61, "optB88-vdW": -0.44, "RPBE": -0.35}, {"member": "CoSi₂(111)", "rev-vdW-DF2": -0.03, "r²SCAN+rVV10": -0.16, "optB88-vdW": 0.01, "RPBE": 0.11}], "agreement": {"margin": 0.05, "all methods but RPBE": {"on_each_member's_sign": {"agree": 3, "disagree": 0, "too_close_to_tell": 2}, "on_each_pair's_order": {"agree": 8, "disagree": 1, "too_close_to_tell": 1}}, "all methods": {"on_each_member's_sign": {"agree": 3, "disagree": 2}, "on_each_pair's_order": {"agree": 7, "disagree": 2, "too_close_to_tell": 1}}, "r²SCAN+rVV10 against rev-vdW-DF2": {"on_each_member's_sign": {"agree": 3, "disagree": 0, "too_close_to_tell": 2}, "on_each_pair's_order": {"agree": 8, "disagree": 1, "too_close_to_tell": 1}, "mean_difference": -0.084, "mean_absolute_difference_as_percent_of_the_mean_size": 45.7, "mean_absolute_difference_in_changes_between_members_as_percent_of_their_mean_size": 48.8}, "optB88-vdW against rev-vdW-DF2": {"on_each_member's_sign": {"agree": 3, "disagree": 0, "too_close_to_tell": 2}, "on_each_pair's_order": {"agree": 9, "disagree": 0, "too_close_to_tell": 1}, "mean_difference": 0.088, "mean_absolute_difference_as_percent_of_the_mean_size": 34.6, "mean_absolute_difference_in_changes_between_members_as_percent_of_their_mean_size": 26.4}, "RPBE against rev-vdW-DF2": {"on_each_member's_sign": {"agree": 3, "disagree": 1, "too_close_to_tell": 1}, "on_each_pair's_order": {"agree": 8, "disagree": 2}, "mean_difference": 0.26, "mean_absolute_difference_as_percent_of_the_mean_size": 102.4, "mean_absolute_difference_in_changes_between_members_as_percent_of_their_mean_size": 88.8}}}, {"quantity": "the barrier, as the rise from the reactants to the highest of them, the top and the products, in eV", "methods_and_checks": ["Plane-wave PAW DFT. rev-vdW-DF2 made the structures and vibrations, from starts that learned potentials proposed, and r²SCAN+rVV10, optB88-vdW and RPBE are single points on those structures. optB88-vdW is close kin to rev-vdW-DF2, so their agreement shows little, and RPBE has no dispersion, so it binds large fragments too weakly. A star marks what is adsorbed. Each fragment is alone in its cell on a clean face, where a film that grows is crowded and rough. Energies are electronic, with no zero-point energy unless they say so. Against 15 barriers of small molecules on Ru, Rh, Ir and NiAl, derived from measurements (three are those of functionals that match molecular beams, one of them RPBE), the mean absolute error was 0.41 eV (46% of the mean size) in rev-vdW-DF2, 0.50 (55%) in r²SCAN+rVV10, 0.35 (39%) in optB88-vdW and 0.16 (18%) in RPBE. On average rev-vdW-DF2 put the 7 from the gas 0.56 eV (77%) too low, the 5 splittings on the surface 0.29 eV (31%) too low and the 3 recombinations 0.28 eV (22%) too high. In rev-vdW-DF2, 29 differences between them of over 0.2 eV (0.87 on average) were 58% off, and 86% had the right sign. So rev-vdW-DF2 missed our pass mark (0.2 eV and 25%, with differences under 50% off and 85% right in sign). RPBE met it. Trends between faces are barely tested. No measured case had a halogen, a precursor or a large ligand, or was on Mo or a silicide. In all 26 whole reactions that were checked against tabulated enthalpies (of metal halides, carbonyls and RuO₄), all four methods put the way from the gaseous precursor to the film too far uphill, by a mean 1.6 to 1.9 eV a molecule (47% to 57% of the mean size). Their spread doesn't show this error, and how it's shared among the steps is unknown."], "members": [{"member": "Co(0001)", "note": "CoCp(CO)2* changes the cell's moment by -2.1 μB in rev-vdW-DF2, but by +0.0 in r²SCAN+rVV10, so their magnetic states may differ. Co(cyclo[CCHCHCHCH])(CO)2* has a ligand that touches its Co only by another atom than the usual C, which is 2.37 Å away. Co(cyclo[CCHCHCHCH])(CO)2* changes the cell's moment by -2.9 μB in rev-vdW-DF2, but by +1.1 in r²SCAN+rVV10, so their magnetic states may differ. Co(cyclo[CCHCHCHCH])(CO)2* has a ring that lies on the slab, and holds its Co by only one carbon, so it's well on the way to splitting. The top changes the cell's moment by -2.7 μB in rev-vdW-DF2, but by -0.2 in r²SCAN+rVV10, so their magnetic states may differ. ", "rev-vdW-DF2": 0.84, "r²SCAN+rVV10": 0.93, "optB88-vdW": 0.95, "RPBE": 1.12}, {"member": "CoAl(110)", "note": "CoCp(CO)2* had the program's warning on its electronic state: unconfirmed nonmagnetic state. On PET-MAD the molecule broke as it landed in 22 of 112 tries, so it probably also has a faster way to split than this one.", "rev-vdW-DF2": 0.25, "r²SCAN+rVV10": 0.08, "optB88-vdW": 0.45, "RPBE": 0.6}, {"member": "CoSi(100)", "note": "Co(cyclo[CCHCHCHCH])(CO)2* has a moment, but r²SCAN+rVV10 would make the whole slab a magnet. So that method ran without spin, and its energy includes rev-vdW-DF2's change with spin, of -0.00 eV.", "rev-vdW-DF2": 0.12, "r²SCAN+rVV10": 0.07, "optB88-vdW": 0.24, "RPBE": 0.34}, {"member": "CoSi₂(110)", "note": "On PET-MAD the molecule broke as it landed in 24 of 112 tries, so it probably also has a faster way to split than this one.", "rev-vdW-DF2": 0.99, "r²SCAN+rVV10": 1.03, "optB88-vdW": 1.05, "RPBE": 1.02}, {"member": "CoSi₂(111)", "rev-vdW-DF2": 0.79, "r²SCAN+rVV10": 0.64, "optB88-vdW": 0.96, "RPBE": 1.02}], "agreement": {"margin": 0.05, "all methods but RPBE": {"on_each_member's_sign": {"agree": 5, "disagree": 0}, "on_each_pair's_order": {"agree": 8, "disagree": 0, "too_close_to_tell": 2}}, "all methods": {"on_each_member's_sign": {"agree": 5, "disagree": 0}, "on_each_pair's_order": {"agree": 6, "disagree": 1, "too_close_to_tell": 3}}, "r²SCAN+rVV10 against rev-vdW-DF2": {"on_each_member's_sign": {"agree": 5, "disagree": 0}, "on_each_pair's_order": {"agree": 8, "disagree": 0, "too_close_to_tell": 2}, "mean_difference": -0.048, "mean_absolute_difference_as_percent_of_the_mean_size": 16.7, "mean_absolute_difference_in_changes_between_members_as_percent_of_their_mean_size": 30.5}, "optB88-vdW against rev-vdW-DF2": {"on_each_member's_sign": {"agree": 5, "disagree": 0}, "on_each_pair's_order": {"agree": 9, "disagree": 0, "too_close_to_tell": 1}, "mean_difference": 0.132, "mean_absolute_difference_as_percent_of_the_mean_size": 22.1, "mean_absolute_difference_in_changes_between_members_as_percent_of_their_mean_size": 14.6}, "RPBE against rev-vdW-DF2": {"on_each_member's_sign": {"agree": 5, "disagree": 0}, "on_each_pair's_order": {"agree": 7, "disagree": 1, "too_close_to_tell": 2}, "mean_difference": 0.222, "mean_absolute_difference_as_percent_of_the_mean_size": 37.1, "mean_absolute_difference_in_changes_between_members_as_percent_of_their_mean_size": 30.0}}}]}